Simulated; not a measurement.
{"formula": "PtAlRhO6", "space_group": "P-31c", "property": "magnetic ground state among collinear orders", "method": {"name": "r²SCAN", "program": "dft", "known_error": "On oxides and halides that come out as metals without a U in our tests, it told rightly whether a magnet has a net moment or is an antiferromagnet in 25 of 44, and gave moments to 32 of 38 that have no magnetic order. Its competing phases and elements may have used any of our builds. Put on one zero, their energies agreed within 0.13 meV per atom in nine of ten, but about one magnetic run in fifty ended in another state."}, "notes": ["The moments are spins alone, and a site's is that within a sphere whose radius is about 0.4 of its atom's shortest bond. That holds only a third to three quarters of a 4d or 5d ion's spin.", "The values with spin–orbit coupling rest on a further run, with no atom moved and the spins started along c. All the others leave it out.", "Without a U, r²SCAN can turn an insulating oxide or halide with moments into a metal.", "The magnetic orders were compared without spin–orbit coupling, which is strong on Rh, and can change which is lowest.", "r²SCAN can give a metal moments that are too large, or that the real one lacks, and can choose the wrong order."], "caution": "Some of these results are doubtful; see the notes after them.", "values": {"magnetic_order": "ferromagnetic", "kind_of_order_is_decided_in_this_method": true, "net_moment_μB_per_formula_unit": 2.0, "magnetisation_T": 0.26, "site_moments_μB": {"Pt": 0.16, "Rh": 0.53, "O": 0.18}, "spin_polarisation_at_fermi_level_percent": -90, "whole_band_gap_of_the_insulating_spin_eV": 1.48, "with_spin_orbit": {"sizes_of_spin_moments_μB": {"Pt": 0.15, "Rh": 0.51, "O": 0.17}, "net_spin_moment_μB_per_formula_unit": 1.91}, "without_it_on_the_same_k_points": {"sizes_of_spin_moments_μB": {"Pt": 0.16, "Rh": 0.53, "O": 0.18}, "net_spin_moment_μB_per_formula_unit": 2.0}, "list_of_orders": [{"order": "parallel spins", "energy_meV_per_magnetic_atom": 0}, {"order": "spins opposed in none of the Rh–Rh pairs at 4.18 Å and 2/3 at 4.94 Å", "energy_meV_per_magnetic_atom": 20}, {"order": "spins opposed in all of the Rh–Rh pairs at 4.18 Å and none at 4.94 Å", "energy_meV_per_magnetic_atom": 63}, {"order": "spins opposed in all of the Rh–Rh pairs at 4.18 Å and 2/3 at 4.94 Å", "energy_meV_per_magnetic_atom": 70}]}, "structure": {"cell": {"a": 4.939, "c": 8.368}, "sites": [["Pt", "2c", "1/3", "2/3", 0.25], ["Al", "2d", "2/3", "1/3", 0.25], ["Rh", "2b", 0, 0, 0], ["O", "12i", 0.0171, 0.347, 0.6275]], "relaxed_in": "r²SCAN", "starting_structure": "a calculated one from the Alexandria database"}, "ground_state": {"method": "r²SCAN", "program": "dft", "energy_above_hull_meV_per_atom": 81}, "notes_on_the_results": {"notes": ["By their coarse meshes of k-points, the list's energies can be several meV off.", "The polarisation is averaged over about 0.1 eV, and is negative since it favours the minority spin.", "This is the lowest state found from eight collinear starts. The list's distances and energies, per Rh, are from rougher runs with fewer k-points, on the structure relaxed from parallel spins. With the two compared states relaxed and with the full k-points, the best other state lies 19.8 meV per Rh higher. The list leaves out the state without moments, which lies at +114.", "The Rh ions lie on a symmetry axis and, by a rough count from the net moment, may have their d level partly filled, and no run started from a Jahn–Teller distortion that alternates from ion to ion. So r²SCAN could have missed a gap that needs such a distortion, or an order of the orbitals or charges.", "It is a half-metal, with its gap in the majority spin. The polarisation's average reaches an edge of that gap, so the polarisation isn't a half-metal's 100% in the other spin, and the crystal may only be near one."]}}